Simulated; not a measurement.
{"formula": "PdSe6Cl2", "space_group": "P2_1/c", "property": "spin–orbit splittings at the band edges", "method": {"name": "r²SCAN with spin–orbit coupling", "program": "dft", "known_error": "In our tests on 11 semiconductors with no atom heavier than tellurium, r²SCAN's split-off energies were typically 5% under the measured ones (in Carrier and Wei, arXiv:cond-mat/0403409), while its gaps are usually too narrow, and its spin splittings have had only one test against measurement (Sakano et al., arXiv:1205.3005)."}, "notes": ["The bands, and so the gap, were made self-consistent with spin–orbit coupling, with no atom moved.", "The crystal has an inversion, which with time reversal keeps every level twofold, so no band's spins are split.", "Coordinates of k are in the reciprocal axes of the conventional cell.", "The remaining notes are on the crystal's structure and ground state.", "In our tests on compounds of Rh, Ir, Pd, Pt or Au with oxygen or a halogen, the gap in r²SCAN+rVV10 was typically 30 to 50% narrower than HSE06's, which may itself be too wide."], "values": {"r²SCAN_gap_without_the_coupling_eV": 1.23, "r²SCAN_gap_with_the_coupling_eV": 1.21, "valence_top_at": "zone-boundary point k = (0.5, 0, 0)", "conduction_bottom_at": "near k = (0.5, 0.29, 0)", "valence_spin_splitting_meV": 0, "valence_spin_splitting_coefficient_α_eV_Å": 0, "conduction_spin_splitting_meV": 0, "conduction_spin_splitting_coefficient_α_eV_Å": 0}, "structure": {"cell": {"a": 4.291, "b": 8.493, "c": 12.96, "beta": 99.42}, "sites": [["Pd", "2a", 0, 0, 0], ["Se", "4e", 0.0243, 0.1346, 0.3581], ["Se", "4e", 0.1828, 0.7308, 0.9929], ["Se", "4e", 0.1805, 0.12, 0.6487], ["Cl", "4e", 0.3788, 0.0302, 0.1478]], "relaxed_in": "r²SCAN+rVV10", "starting_structure": "a calculated one from the Materials Project"}, "ground_state": {"method": "r²SCAN+rVV10", "program": "dft", "energy_above_hull_meV_per_atom": 7, "magnetic_order": "none"}, "notes_on_the_results": {"notes": ["Without the coupling, neither edge is a threefold level that lies clear of the other bands, so no split-off energy is given."]}, "run_times": {"this_property": ["r²SCAN single point (18 atoms, 24 k-points): 19 s on 4 vCPUs (Intel Xeon).", "r²SCAN single point (18 atoms, 84 k-points): 11 s on 16 vCPUs (AMD EPYC).", "r²SCAN single point with band energies, 2 runs (18 atoms, 24 k-points): 9 s (bands at 40 k-points) and 28 s (bands at 72 k-points) on 16 vCPUs.", "r²SCAN+SOC single point with band energies (18 atoms, 24 k-points, with a search for the band edges over many further k-points): 23 s on 16 vCPUs (AMD EPYC).", "Together these used 20 vCPU-minutes."]}}